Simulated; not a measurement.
{"series": "A radical breaks one of a surface atom's bonds (the etchant: X; the surface: Si₀.₅Ge₀.₅(100)-(2×1), with one X on each dimer atom; the site: atom 53, (*Ge)₂(*GeX)SiX; the bond: to *GeX (a dimer bond); the atom's end groups: X; the atom's bonds to the solid: 3; the atom that the radical attacks: the reacting one)", "what_changes": "the halogen X", "about": "These values are gathered from the members' own records, and the series may have further members that aren't given here. A pair of members is compared in the methods that have both. The methods disagree on it if two put it in opposite orders, each by more than any stated margin, and it's otherwise too close to tell if one is within that margin. Signs are counted likewise. A percentage is null where the mean size is within the margin. Agreement between methods doesn't show that they're right.", "quantities": [{"quantity": "the reaction energy, in eV", "methods_and_checks": ["Plane-wave PAW DFT on slabs in the DFT code, with no zero-point terms. A learned potential proposed the structures, r²SCAN+rVV10 converged them, and any other method is a single point on those. For five abstractions of H from silanes and germane by H or Br atoms in the gas, whose measured activation energies are 0.03 to 0.22 eV, r²SCAN+rVV10 and HSE06-D3(BJ) gave no barrier, and CCSD(T) on r²SCAN+rVV10's paths was 67% too low, so all missed our mark. The highest step of one atom's removal didn't predict the measured activation energies of eight whole etches of Si and SiO₂, and missed our mark. Three of those, all by halogens or their atoms, had a stage for which no path to a stable product was found, and the other five were off by 0.8 eV on average (about 80%). RPBE has no dispersion term, so can put a state that dispersion binds, as it does a large adsorbed molecule, far too high. The methods' agreement is therefore also counted without it. A value “on a cluster” is a hybrid's on the slab, corrected to the named method on a cluster that is cut from it, and so isn't independent of that hybrid's."], "members": [{"member": "F", "note": "Its own record lists a doubt. A search for the etchant's first reaction there has a record of its own.", "r²SCAN+rVV10": -4.49, "HSE06-D3(BJ)": -4.2, "rev-vdW-DF2": -4.59, "RPBE": -3.91, "ωB97M-V on a cluster": -4.42}, {"member": "Cl", "note": "Its own record lists a doubt. One of its states has partly filled levels, and so no true spin state.", "r²SCAN+rVV10": -1.91, "HSE06-D3(BJ)": -1.86, "rev-vdW-DF2": -1.88, "RPBE": -1.08, "ωB97M-V on a cluster": -1.93}], "agreement": {"margin": 0.03, "all methods but RPBE and ωB97M-V on a cluster": {"on_each_member's_sign": {"agree": 2, "disagree": 0}, "on_each_pair's_order": {"agree": 1, "disagree": 0}}, "all methods": {"on_each_member's_sign": {"agree": 2, "disagree": 0}, "on_each_pair's_order": {"agree": 1, "disagree": 0}}, "HSE06-D3(BJ) against r²SCAN+rVV10": {"on_each_member's_sign": {"agree": 2, "disagree": 0}, "on_each_pair's_order": {"agree": 1, "disagree": 0}, "mean_difference": 0.17, "mean_absolute_difference_as_percent_of_the_mean_size": 5.3, "mean_absolute_difference_in_changes_between_members_as_percent_of_their_mean_size": 9.3}, "rev-vdW-DF2 against r²SCAN+rVV10": {"on_each_member's_sign": {"agree": 2, "disagree": 0}, "on_each_pair's_order": {"agree": 1, "disagree": 0}, "mean_difference": -0.035, "mean_absolute_difference_as_percent_of_the_mean_size": 2.0, "mean_absolute_difference_in_changes_between_members_as_percent_of_their_mean_size": 5.0}, "RPBE against r²SCAN+rVV10": {"on_each_member's_sign": {"agree": 2, "disagree": 0}, "on_each_pair's_order": {"agree": 1, "disagree": 0}, "mean_difference": 0.705, "mean_absolute_difference_as_percent_of_the_mean_size": 22.0, "mean_absolute_difference_in_changes_between_members_as_percent_of_their_mean_size": 9.7}, "ωB97M-V on a cluster against r²SCAN+rVV10": {"on_each_member's_sign": {"agree": 2, "disagree": 0}, "on_each_pair's_order": {"agree": 1, "disagree": 0}, "mean_difference": 0.025, "mean_absolute_difference_as_percent_of_the_mean_size": 1.4, "mean_absolute_difference_in_changes_between_members_as_percent_of_their_mean_size": 3.5}}}]}